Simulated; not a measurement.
{"formula": "Mn2SnS4", "space_group": "Imma", "property": "relaxed structure and formation energy", "method": {"name": "r²SCAN", "program": "dft", "known_error": "On magnetic metals in our tests, it missed measured formation enthalpies by 0.08 eV per atom and volumes by 2% on average. Its competing phases and elements may have used any of our builds. Put on one zero, their energies agreed within 0.13 meV per atom in nine of ten, but about one magnetic run in fifty ended in another state."}, "notes": ["A learned potential took the relaxation's first steps, and DFT finished it. No distortion of lower symmetry was looked for, except any that an order of spins or orbitals brings, so the crystal may be unstable against one.", "The values with spin–orbit coupling rest on a further run, with no atom moved and the spins started along c. All the others leave it out.", "The hull is built from a list of measured and predicted phases of these elements, in the same method. Most of those were relaxed by a learned potential and then loosely by DFT, which in a few left the potential's cell as it was.", "In our tests the cohesive energies of 22 transition metals missed by 0.4 eV per atom on average, and a compound carries its elements' errors in proportion.", "A label such as Mn1 counts that element's sites, in the structure's order.", "r²SCAN can give a metal moments that are too large, or that the real one lacks, and can choose the wrong order."], "caution": "Some of these results are doubtful; see the notes after them.", "values": {"formation_energy_eV_per_atom": -0.841, "energy_above_hull_meV_per_atom": 10, "cohesive_energy_eV_per_atom": 3.92, "band_gap_eV": 0.0, "states_at_fermi_level_per_eV_per_atom": 0.05, "unenhanced_sommerfeld_coefficient_mJ_per_K2_per_mol_of_atoms": 0.12, "density_g_per_cm3": 4.06, "volume_Å3_per_atom": 20.84, "magnetic_order": "ferrimagnetic", "kind_of_order_is_decided_in_this_method": true, "net_moment_μB_per_formula_unit": 0.0, "formation_energy_with_spin_orbit_eV_per_atom": -0.838, "band_gap_with_spin_orbit_eV": 0.0, "states_at_fermi_level_with_spin_orbit_per_eV_per_atom": 0.05, "dimensions_of_bonding": 3, "is_polar": false, "nearest_neighbours_Å": {"Mn–S": 2.36, "Sn–S": 2.53}, "neighbours": {"Mn1": "6 S (4 at 2.54 and 2 at 2.57 Å) [MnS₆ octahedron, angles 87 to 93°]", "Mn2": "4 S (2 at 2.36 and 2 at 2.45 Å) [MnS₄ tetrahedron, angles 102 to 118°]", "Sn": "6 S (2 at 2.53 and 4 at 2.60 Å) [SnS₆ octahedron, angles 87 to 93°]", "S1": "3 Mn (1 at 2.36 and 2 at 2.54 Å) and 1 Sn at 2.53 Å", "S2": "2 Mn at 2.45 and 2.57 Å and 2 Sn at 2.60 Å"}, "shortest_distances_of_other_pairs_Å": {"Mn–Mn": 3.69, "Mn–Sn": 3.72, "Sn–Sn": 3.77}, "lowest_mixture_of_other_formulas": [{"formula": "MnS", "space_group": "F-43m", "share_of_atoms": 0.571, "formation_energy_eV_per_atom": -1.12, "structure_is_from": "the Materials Project"}, {"formula": "SnS2", "space_group": "P-3m1", "share_of_atoms": 0.429, "formation_energy_eV_per_atom": -0.492, "structure_is_from": "the Materials Project"}], "energy_above_that_mixture_meV_per_atom": 10}, "measured": ["Measured on Mn2SnS4 (tetragonal): density 4.15 g/cm³ (calculated from X-ray cell)."], "structure": {"cell": {"a": 7.388, "b": 7.542, "c": 10.471}, "sites": [["Mn", "4c", 0.25, 0.25, 0.25], ["Mn", "4e", 0, 0.25, 0.6425], ["Sn", "4a", 0, 0, 0], ["S", "8h", 0, 0.0183, 0.2415], ["S", "8i", 0.2579, 0.25, 0.4958]], "relaxed_in": "r²SCAN", "before_relaxation": {"source": "a calculated one from the Alexandria database", "space_group": "Imma", "cell": {"a": 7.396, "b": 7.573, "c": 10.444}, "sites": [["Mn", "4c", 0.25, 0.25, 0.25], ["Mn", "4e", 0, 0.25, 0.632], ["Sn", "4a", 0, 0, 0], ["S", "8h", 0, 0.0224, 0.2498], ["S", "8i", 0.2487, 0.25, 0.4863]]}}, "notes_on_the_results": {"notes": ["The states at the Fermi level are averaged over about 0.1 eV. Its bands overlap so little that this average may be what gives it most of them, so they and the Sommerfeld coefficient are only rough.", "Through its 6 S, Mn1 shares edges with 2 Mn and 4 Sn, and corners with 6 Mn (Mn–S–Mn 125 to 128°). Through its 4 S, Mn2 shares corners with 6 Mn (Mn–S–Mn 125 to 128°) and 6 Sn. Through its 6 S, Sn shares edges with 4 Mn and 2 Sn, and corners with 6 Mn.", "The formation energy is relative to antiferromagnetic δ-Mn (lower in r²SCAN than its usual form), grey Sn and orthorhombic S₈.", "The MnS in the mixture lies 45 meV per atom below its usual form, which is in space group Fm-3m (COD 9008675).", "Another structure of this formula, one from the Materials Project in space group Cmmm, lies 10 meV per atom above the crystal.", "It has no gap, as the valence and conduction bands overlap, by at least 0.05 eV.", "With spin–orbit coupling it has no gap, as the valence and conduction bands, of both spins together, overlap by at least 0.05 eV. Without it there is none, as they overlap by at least 0.05 eV. The two overlaps come from different k-points, so a change in them needn't all be the coupling's.", "Its bands, in r²SCAN, touch or overlap only slightly, and that functional can close a real gap."]}, "run_times": {"relaxation_and_ground_state": ["The learned potential PET-OMat, first guess at the structure, which DFT may not use (14 atoms): 12 s on 4 vCPUs (AMD EPYC).", "r²SCAN single point (14 atoms, 45 k-points, spin-polarised): 17 s on 4 vCPUs (Intel Xeon).", "r²SCAN single point, 17 runs (spin-polarised): from 5 s (14 atoms, 144 k-points, light settings) to 33 s (28 atoms, 108 k-points, light settings) on 16 vCPUs, summing to 5.1 min.", "r²SCAN relaxation, 3 runs (spin-polarised): from 12 s (14 atoms, 5×5×5 k-mesh, 8 steps) to 52 s (28 atoms, 72 k-points, 6 steps) on 16 vCPUs, summing to 1.8 min.", "r²SCAN single point with band energies, 3 runs (14 atoms, 300 k-points, spin-polarised): from 18 s (bands at 153 k-points) to 37 s (bands at 15 k-points) on 16 vCPUs, summing to 82 s.", "r²SCAN single point with density of states (14 atoms, 4×4×4 k-mesh, 8×8×8 k-mesh for the density of states, spin-polarised): 10 s on 16 vCPUs (AMD EPYC).", "r²SCAN+SOC single point with density of states (14 atoms, 4×4×4 k-mesh, 8×8×8 k-mesh for the density of states): 61 s on 16 vCPUs (Intel Xeon).", "r²SCAN+SOC single point with band energies (14 atoms, 4×4×4 k-mesh, bands at 15 k-points): 13 s on 16 vCPUs (AMD EPYC).", "Together these used 2.6 vCPU-hours."]}}